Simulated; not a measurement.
{"formula": "CaSO4", "space_group": "Cmcm", "property": "phonon spectrum", "method": {"name": "harmonic phonons by finite displacements in r²SCAN", "program": "The DFT code for the forces and phonopy 4.13 for the interpolation, with our own scripts for the force constants and sums", "known_error": "In our tests of r²SCAN on insulators without moments, the highest optical frequency at Γ, without any longitudinal shift, was typically 1.3% from the measured one (91 crystals) and the entropy at 298 K 1.2% (62), with nine in ten within about 6 and 4%, but one soft polar mode was 30% too low."}, "notes": ["The force constants are from frozen waves at 10 distinct wavevectors, on a superlattice that is at least 12 Å across.", "The LO–TO splitting is from Born charges and ε∞ found by perturbation theory with r²SCAN.", "The optical frequencies at Γ are without the shift of the longitudinal modes.", "The sums over the modes are given whether or not the crystal survives to each temperature, and leave out anharmonicity and thermal expansion.", "An instability between the calculated wavevectors could be missed, as could a weak one to a uniform strain.", "The Debye temperature is that of a Debye spectrum with the same mean frequency, and can lie far from the usual one, which rests on the sound waves.", "The dispersion's lines are in the reciprocal axes of the conventional cell, and run from Γ up to the wave that doubles the primitive cell. A point with * is interpolated, which is least sure for the lowest branches, and can make a real mode imaginary. At ζ = 0 the longitudinal modes have their shift for that direction.", "Wavevectors q are in the reciprocal axes of the conventional cell.", "The remaining notes are on the crystal's structure and ground state.", "The gap in r²SCAN is typically 20 to 30% too narrow, by our tests."], "structure": {"cell": {"a": 7.005, "b": 6.203, "c": 7.011}, "sites": [["Ca", "4c", 0, 0.1495, 0.25], ["S", "4c", 0, 0.6531, 0.25], ["O", "8f", 0, 0.2036, 0.5813], ["O", "8g", 0.1702, 0.512, 0.25]], "relaxed_in": "r²SCAN", "starting_structure": "a measured one from the Crystallography Open Database"}, "values": {"has_imaginary_modes": false, "highest_frequency_cm-1": 1241, "optical_frequencies_at_gamma_cm-1": [61, 126, 136, 153, 164, 166, 167, 172, 191, 224, 228, 238, 238, 265, 268, 408, 414, 488, 501, 581, 596, 598, 617, 662, 666, 1006, 1010, 1089, 1107, 1121, 1125, 1148, 1152], "highest_longitudinal_frequency_at_gamma_cm-1": 1241, "frequencies_at_zone_boundary_cm-1": {"q = (0, 0, 1/2)": [42, 42, 81, 81, 148, 148, 152, 152, 170, 170, 217, 217, 226, 226, 230, 230, 268, 268, 411, 411, 496, 496, 597, 597, 605, 605, 666, 666, 1008, 1008, 1114, 1114, 1126, 1126, 1187, 1187], "q = (1, 0, 0)": [71, 88, 112, 118, 122, 122, 136, 164, 167, 167, 170, 186, 216, 219, 232, 234, 266, 272, 412, 435, 500, 519, 586, 593, 603, 611, 665, 672, 1007, 1010, 1102, 1130, 1134, 1159, 1159, 1185], "q = (1/2, 1/2, 0)": [93, 103, 110, 127, 128, 136, 158, 162, 165, 175, 194, 209, 215, 219, 238, 262, 272, 284, 411, 424, 488, 498, 591, 598, 598, 606, 668, 676, 1008, 1009, 1107, 1118, 1123, 1128, 1142, 1230], "q = (1, 0, 1/2)": [103, 103, 126, 126, 130, 130, 147, 147, 177, 177, 208, 208, 217, 217, 219, 219, 248, 248, 424, 424, 510, 510, 597, 597, 598, 598, 670, 670, 1008, 1008, 1128, 1128, 1146, 1146, 1166, 1166], "q = (1/2, 1/2, 1/2)": [105, 105, 135, 135, 145, 145, 161, 161, 189, 189, 204, 204, 210, 210, 232, 232, 277, 277, 419, 419, 493, 493, 594, 594, 601, 601, 673, 673, 1008, 1008, 1108, 1108, 1120, 1120, 1198, 1198]}, "dispersion_cm-1": {"(ζ, 0, 0)": {"ζ = 0": [0, 0, 0, 61, 126, 136, 153, 164, 165, 172, 187, 191, 224, 238, 238, 265, 268, 300, 408, 414, 488, 501, 581, 598, 614, 617, 662, 666, 1006, 1010, 1089, 1107, 1125, 1148, 1152, 1212], "ζ = 1/2": [43, 74, 120, 139, 141, 144, 146, 149, 170, 175, 179, 194, 198, 231, 241, 244, 265, 270, 410, 425, 493, 509, 584, 596, 608, 614, 663, 670, 1006, 1010, 1096, 1128, 1137, 1140, 1150, 1203], "ζ = 1": [71, 88, 112, 118, 122, 122, 136, 164, 167, 167, 170, 186, 216, 219, 232, 234, 266, 272, 412, 435, 500, 519, 586, 593, 603, 611, 665, 672, 1007, 1010, 1102, 1130, 1134, 1159, 1159, 1185]}, "(0, ζ, 0)": {"ζ = 0": [0, 0, 0, 61, 126, 136, 153, 164, 165, 167, 172, 191, 224, 228, 238, 265, 268, 348, 408, 414, 488, 502, 581, 596, 598, 617, 666, 687, 1006, 1010, 1089, 1107, 1121, 1125, 1152, 1241], "ζ = 1/2": [83, 92, 106, 118, 126, 128, 148, 159, 160, 175, 188, 214, 220, 224, 226, 263, 272, 276, 410, 426, 490, 501, 591, 594, 601, 606, 669, 682, 1008, 1009, 1104, 1120, 1132, 1134, 1139, 1225], "ζ = 1": [71, 88, 112, 118, 122, 122, 136, 164, 167, 167, 170, 186, 216, 219, 232, 234, 266, 272, 412, 435, 500, 519, 586, 593, 603, 611, 665, 672, 1007, 1010, 1102, 1130, 1134, 1159, 1159, 1185]}, "(0, 0, ζ)": {"ζ = 0": [0, 0, 0, 61, 126, 136, 153, 164, 165, 167, 172, 205, 224, 228, 238, 238, 265, 335, 408, 414, 488, 501, 593, 596, 598, 617, 662, 666, 1006, 1010, 1107, 1121, 1125, 1148, 1152, 1202], "ζ = 1/4*": [22, 43, 56, 81, 121, 139, 158, 162, 166, 170, 192, 206, 225, 227, 236, 239, 254, 315, 409, 413, 490, 500, 596, 597, 598, 613, 663, 666, 1007, 1010, 1109, 1119, 1124, 1134, 1169, 1198], "ζ = 1/2": [42, 42, 81, 81, 148, 148, 152, 152, 170, 170, 217, 217, 226, 226, 230, 230, 268, 268, 411, 411, 496, 496, 597, 597, 605, 605, 666, 666, 1008, 1008, 1114, 1114, 1126, 1126, 1187, 1187]}}, "density_of_states": {"bin_width_cm-1": 100, "percent_of_modes": [4, 27, 18, 0, 9, 8, 10, 0, 0, 0, 6, 15, 2]}, "mean_frequency_cm-1": 490, "mean_frequency_by_element_cm-1": {"Ca": 207, "S": 693, "O": 509}, "debye_temperature_of_the_mean_frequency_K": 939, "widest_gap_cm-1": 319, "branch_groups": [{"branches": 18, "range_cm-1": [0, 348], "kinetic_energy_percent": {"O": 56, "Ca": 33, "S": 11}}, {"branches": 2, "range_cm-1": [408, 435], "kinetic_energy_percent": {"O": 100}}, {"branches": 2, "range_cm-1": [487, 519], "kinetic_energy_percent": {"O": 100}}, {"branches": 4, "range_cm-1": [581, 617], "kinetic_energy_percent": {"O": 77, "S": 22}}, {"branches": 2, "range_cm-1": [662, 687], "kinetic_energy_percent": {"O": 77, "S": 22}}, {"branches": 2, "range_cm-1": [1006, 1010], "kinetic_energy_percent": {"O": 100}}, {"branches": 6, "range_cm-1": [1089, 1241], "kinetic_energy_percent": {"O": 56, "S": 44}}], "zero_point_energy_meV_per_atom": 91.1, "vibrational_free_energy_meV_per_atom": {"50 K": 91, "100 K": 90, "200 K": 81, "298 K": 66, "600 K": -12, "1000 K": -166}, "vibrational_entropy_J_per_K_mol_atoms": {"50 K": 1.1, "100 K": 4.6, "200 K": 11.8, "298 K": 17.7, "600 K": 31.1, "1000 K": 42.6}, "isochoric_heat_capacity_J_per_K_mol_atoms": {"50 K": 2.8, "100 K": 7.7, "200 K": 13.1, "298 K": 16.4, "600 K": 21.4, "1000 K": 23.5}, "isochoric_specific_heat_at_298_K_J_per_g_K": 0.722, "mean_on_site_force_constant_N_per_m": {"Ca": 116, "S": 1266, "O": 368}, "rms_displacement_along_one_axis_at_298_K_Å": {"Ca": 0.088, "S": 0.079, "O": 0.108}, "rms_displacement_along_one_axis_at_0_K_Å": {"Ca": 0.049, "S": 0.042, "O": 0.063}, "rms_displacement_by_axis_at_298_K_Å": {"Ca": {"a": 0.099, "b": 0.081, "c": 0.083}, "S": {"a": 0.083, "b": 0.071, "c": 0.08}, "O": {"a": 0.114, "b": 0.096, "c": 0.112}}}, "measured": ["The measured heat capacity is 16.62 J/(K·mol of atoms), at 298 K, from a thermochemical table (quoted by the CRC Handbook of Chemistry and Physics, 2000).", "The measured standard entropy is 17.9 J/(K·mol of atoms), at 298.15 K, by adiabatic calorimetry (Robie et al., Thermochimica Acta, 1989).", "A measured heat capacity is at constant pressure, and so tends to lie above one at constant volume. It also includes any share of the spins and of the conduction electrons.", "A measured entropy includes any share of the spins and of the conduction electrons, and what expansion adds, which a value at a fixed volume leaves out.", "Measured: heat capacity 99.72 J/(mol K) (298.15 K, evaluated compilation).", "Measured: heat capacity 99.7 J/(mol K), or 16.6 J/(K·mol of atoms) (298 K, anhydrous).", "Measured: heat capacity 99.7 J/(mol K) (298 K, anhydrous).", "Measured: highest zone-centre phonon 1160 cm⁻¹ (Raman).", "Measured: standard entropy 25.5 cal/(mol K) (anhydrite (insoluble), 298 K).", "Measured: standard entropy 107 J/(mol K) (anhydrite, 298.15 K).", "Measured: standard entropy 106.5 J/(mol K) (anhydrite, 298 K)."], "ground_state": {"method": "r²SCAN", "program": "dft", "energy_above_hull_meV_per_atom": 0, "magnetic_order": "none"}, "notes_on_the_results": {"notes": ["The zone's boundary is listed only where a wave doubles the cell. The softest mode there has 47% of its kinetic energy on O, 29% on Ca and 23% on S, and moves the atoms mostly along a."]}, "run_times": {"this_property": ["r²SCAN single point, 51 runs: from 8 s (12 atoms, 64 k-points) to 27 s (24 atoms, 32 k-points) on 4 vCPUs (AMD EPYC), summing to 16 min.", "r²SCAN single point, 23 runs (48 atoms, 16 k-points): 14 to 26 s each on 16 vCPUs (AMD EPYC), summing to 6.3 min.", "r²SCAN DFPT permittivity and Born charges with their ground state (12 atoms, 72 k-points, further k-points of its own for the field's response): 7 s on 16 vCPUs (AMD EPYC).", "phonopy, phonon spectrum and thermal properties from given force constants (12 atoms): 3 s on 4 vCPUs (AMD EPYC).", "phonopy, phonon density of states from given force constants (12 atoms): 2 s on 4 vCPUs (AMD EPYC).", "phonopy, phonon dispersion from given force constants (12 atoms): 2 s on 4 vCPUs (AMD EPYC).", "Together these used 2.8 vCPU-hours."]}}